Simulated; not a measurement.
{"formula": "Co(PF6)2", "space_group": "P-1", "property": "effective masses", "method": {"name": "r²SCAN+U+rVV10 without spin–orbit coupling or phonons, as the bare bands' conductivity masses, averaged over each edge's carriers at 300 K", "program": "The DFT code and BoltzTraP2 26.3.1"}, "notes": ["A carrier's mass is the harmonic mean over directions.", "The distance to the next band is the least at one k-point, among the states within 0.1 eV of the edge.", "The moments are held in their order, which a real crystal may have lost at 300 K. Another order, even of nearly the same energy, can halve or double a heavy mass.", "Values are capped at 50 mₑ. A heavier mass is only rough, and the interpolation's noise can make it far too light.", "These masses can depend strongly on the U, and with the same U two codes differed by a quarter in one of our tests. Real carriers in such a crystal may hop as small polarons, which are left out.", "The remaining notes are on the crystal's structure and ground state.", "In our tests on five chlorides and bromides, the gap in r²SCAN with a U was up to 1.5 eV too narrow. We have tested no fluoride, whose gap may be several eV too narrow.", "r²SCAN+U+rVV10 can choose the wrong magnetic order, or give one to a crystal that really has none."], "caution": "Some of these results are doubtful; see the notes after them.", "values": {"electron_mass_mₑ": "over 50", "electron_masses_by_direction_mₑ": {"along a": "over 50", "at 16° from the normal to the ac plane": "over 50", "normal to the ab plane": "over 50"}, "electron_mass_within_layers_mₑ": "over 50", "electron_density_of_states_mass_mₑ": 34, "effective_density_of_conduction_states_at_300_K_per_cm3": 4.9e+21, "distance_to_the_next_conduction_band_of_its_spin_eV": 1.02, "hole_mass_mₑ": "over 50", "hole_masses_by_direction_mₑ": {"along a": 22, "at 18° from the normal to the ac plane": "over 50", "normal to the ab plane": "over 50"}, "hole_mass_within_layers_mₑ": 42, "hole_density_of_states_mass_mₑ": 29, "effective_density_of_valence_states_at_300_K_per_cm3": 4e+21, "distance_to_the_next_valence_band_of_its_spin_eV": 0.0}, "structure": {"cell": {"a": 4.726, "b": 5.056, "c": 8.152, "alpha": 74.55, "beta": 90.04, "gamma": 62.06}, "sites": [["Co", "1a", 0, 0, 0], ["P", "2i", 0.2572, 0.5054, 0.7397], ["F", "2i", 0.0053, 0.2832, 0.421], ["F", "2i", 0.0101, 0.7138, 0.8609], ["F", "2i", 0.083, 0.2781, 0.7941], ["F", "2i", 0.4234, 0.7155, 0.7155], ["F", "2i", 0.491, 0.7263, 0.0701], ["F", "2i", 0.501, 0.7253, 0.3517]], "relaxed_in": "r²SCAN+U+rVV10 (U = 2.3 eV on Co)", "starting_structure": "a guess, made by putting other elements into a known structure and scaling its cell"}, "ground_state": {"method": "r²SCAN+U+rVV10", "program": "dft", "energy_above_hull_meV_per_atom": 16, "magnetic_order": "antiferromagnetic", "kind_of_order_is_decided_in_this_method": false}, "notes_on_the_results": {"notes": ["Electrons: 700 mₑ along a, 9700 at 16° from the normal to the ac plane and over 100000 normal to the ab plane, with a harmonic mean of 1900. Within the layers the mass runs from 700 mₑ along a to 9700 at 18° from the normal to the ac plane, with a harmonic mean of 1300. Their density-of-states mass, with all bands and valleys, is 33.8 mₑ. At the edge's own wavevector, the next band of its spin lies 1.04 eV higher. Among the states within 0.1 eV of the edge, that vertical distance falls to about 1.02 eV.", "Holes: 21.5 mₑ along a, 990 at 18° from the normal to the ac plane and 3500 normal to the ab plane, with a harmonic mean of 63. Within the layers the mass runs from 21.5 mₑ along a to 990 at 18° from the normal to the ac plane, with a harmonic mean of 42.0, or 30.0 with the heavier counted as 50. Their density-of-states mass, with all bands and valleys, is 29.4 mₑ. At the edge's own wavevector, the next band of its spin lies 0.07 eV lower. Among the states within 0.1 eV of the edge, that vertical distance falls to zero.", "The magnetic cell is twice as large as the crystal's primitive cell. That folds the bands, so the next band can be the same one, brought from another wavevector.", "The interpolation failed our checks on a uniform k-mesh of 160 points, so these masses are from one of 504, with any finer points near the band edges.", "The remaining notes are on the crystal's structure and ground state.", "The magnetic order is undecided, since the lowest states are too close to rank with confidence."], "on_the_method": {"known_error": "We have no test on magnets or on bands as narrow as its electrons' and holes', whose masses depend strongly on the functional and the U, and whose real carriers often hop as small polarons."}}, "run_times": {"this_property": ["r²SCAN+U+rVV10 single point with band energies, 11 runs (30 atoms, 128 k-points, spin-polarised): from 22 s (bands at 1 k-point) to 2.2 min (bands at 320 k-points) on 16 vCPUs (AMD EPYC), summing to 14 min.", "BoltzTraP2, band interpolation and Boltzmann transport, 2 runs (30 atoms, 6 bands): 4 s (82 irreducible k-points) and 5 s (670 irreducible k-points) on 4 vCPUs (AMD EPYC).", "Together these used 3.8 vCPU-hours."]}}